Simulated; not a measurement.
{"title": "Self-diffusion of Si in RhSi, by Si vacancies", "series": ["Guests in RhSi, on the Si site"], "method": "Plane-wave PAW DFT in our DFT code, in a neutral periodic cell of the ideal crystal, of fixed size, at 0 K, with no zero-point energy or spin–orbit coupling. The learned potential PET-OMat-S 1.0 proposed starting structures, and gives none of the values. r²SCAN relaxed them with quicker settings: a 2×2×2 k-mesh, a smearing of 0.2 eV, coarser grids, larger cores for a host's late metals, and plane waves that fade out around 390 eV. r²SCAN's energies are single points at those structures, on a 6×6×5 mesh (interpolated from a coarser one) with that cutoff at 450 eV and a search for lower electronic and magnetic states, and are extrapolated from a smearing of 0.1 eV to none. PBEsol, RPBE and optB86b-vdW gave single points on the coarse mesh, with spin only where r²SCAN has moments and with those structures stretched to each one's own lattice, and take r²SCAN's correction for the mesh.", "search": "The potential found 24 forms and tried 72 paths between them. r²SCAN then made 17 relaxations, screened the saddles that could matter by single points, and made 10 climbing-image elastic bands, from bent starts. No saddle's vibrations were calculated. The search allows one vacancy, within 4.9 Å of the guest, and at most one host atom on a wrong site, so it leaves out clusters of vacancies. This is diffusion through the perfect lattice, while in a real film grain boundaries are often much faster.", "definitions": "The guest is one marked atom of the host's. The migration barrier is the highest saddle of the lowest path found on which the guest can travel without end, over the defect's lowest form. The activation energy also has the cost of making the vacancy. A removed host atom goes to a reservoir at either of two limits. Each is where the host meets that pure element (face-centred cubic Rh; diamond-cubic Si) or, if that comes first, where the other element's vacancies cost nothing. Each method has its own limits, which are named as in r²SCAN. These are outer bounds, which ignore antisites, the host's other compounds and any that the guest would form. A relaxation volume is by how much the defect would swell the crystal at a fixed shape (which the bulk modulus also assumes), and directions are on the conventional cell's three axes.", "known_errors": "Against measurements, the main method's activation energies with equilibrium vacancies, taken at a pure element's chemical potential or midway between the two and not at these records' narrower limits, were 51% off on average (2.25 eV, and at worst 101% too high, for Mo in MoSi₂) for 10 cases in TiC, ZrC, NbC, NiAl, MoSi₂, TiSi₂, CoSi₂ and TiN, and 9 were too high. That misses our mark for the values. The other functionals erred alike. The cell's size and the search's limits explain a part. The rest, which wasn't tested, is probably that real samples are off stoichiometry, and diffuse by clusters of defects or along boundaries. So diffusion in a real film may be many decades faster. The barrier wasn't checked apart from the other terms. In tests, a final mesh 1.6 times as dense moved 9 barriers by 0.01 eV on average (0.4% of their size, and 0.03 eV at most), and 21 vacancies' formation energies by 0.03 eV on average (1.4% of their size, and 0.13 eV at most). Cells of twice the size moved 14 barriers by 0.09 eV on average (3.0% of their size, and 0.39 eV at most), and 12 vacancies' formation energies by 0.07 eV on average (2.3% of their size, and 0.29 eV at most). VASP in our DFT code's place moved 7 barriers by 0.01 eV on average (0.3% of their size, and 0.02 eV at most), and 4 vacancies' formation energies by 0.01 eV on average (0.3% of their size, and 0.02 eV at most). The search can miss a lower path or form. Of 53 routes that a test searched again, twice as hard and with other potentials, 4 ended with a saddle or a resting form over 0.1 eV lower, and 2 with one that much higher, by up to 23% of the barrier. ", "host": {"name": "RhSi", "structure": "MnP type", "space_group": "Pnma (62)", "r²SCAN lattice constants, Å": [5.545, 3.092, 6.376], "r²SCAN bulk modulus, GPa": 218, "supercell": "96 sites, at least 11.26 Å from their images", "formation energy, eV per atom": {"r²SCAN": -0.85, "PBEsol": -0.88, "RPBE": -0.79, "optB86b-vdW": -0.78}, "r²SCAN mean Bader charges, e": {"Rh": -0.81, "Si": 0.81}, "r²SCAN chemical potentials, in eV from the pure elements'": {"Rh-rich": {"Rh": 0.0, "Si": -1.69}, "Si-rich": {"Rh": -1.69, "Si": 0.0}}}, "values": {"migration barrier, eV": {"r²SCAN": 1.21, "PBEsol": 1.19, "RPBE": 1.11, "optB86b-vdW": 1.16}, "vacancy's formation energy, eV": {"against pure Si": {"r²SCAN": 3.07, "PBEsol": 3.29, "RPBE": 2.79, "optB86b-vdW": 3.06}, "Rh-rich": {"r²SCAN": 1.38, "PBEsol": 1.52, "RPBE": 1.21, "optB86b-vdW": 1.49}, "Si-rich": {"r²SCAN": 3.07, "PBEsol": 3.29, "RPBE": 2.79, "optB86b-vdW": 3.06}}, "activation energy with equilibrium vacancies, eV": {"Rh-rich": {"r²SCAN": 2.58, "PBEsol": 2.7, "RPBE": 2.32, "optB86b-vdW": 2.65}, "Si-rich": {"r²SCAN": 4.27, "PBEsol": 4.47, "RPBE": 3.9, "optB86b-vdW": 4.22}}, "directions": "That barrier is for travel along [0 1 0] or any equivalent. A vacancy that goes further than 4.9 Å from the guest wasn't tried, and might open more directions at that barrier.", "migration barrier in all three dimensions (an upper bound), eV": {"r²SCAN": 1.66, "PBEsol": 1.8, "RPBE": 1.56, "optB86b-vdW": 1.67}, "agreement": "r²SCAN, PBEsol, RPBE and optB86b-vdW put the migration barrier from 1.11 to 1.21 eV, a spread of 8% of r²SCAN's value."}, "rates": {"about": "Each is log₁₀ of a rate in s⁻¹, as ν exp(−E/kT) with that functional's energy. ν is 5.8 THz, the frequency in a sine-shaped well of the limiting hop's r²SCAN height, length and mass. That leaves out the entropy and the number of equivalent hops, which can add two or more decades, and an error of 0.1 eV is 0.75 decades at 400 °C.", "one vacancy's passages over the highest saddle": {"100 °C": {"r²SCAN": -3.5, "PBEsol": -3.3, "RPBE": -2.2, "optB86b-vdW": -2.9}, "400 °C": {"r²SCAN": 3.7, "PBEsol": 3.9, "RPBE": 4.5, "optB86b-vdW": 4.1}, "800 °C": {"r²SCAN": 7.1, "PBEsol": 7.2, "RPBE": 7.6, "optB86b-vdW": 7.3}}}, "the lowest form, in r²SCAN": {"form": "The guest is on a site of Si, 0.03 Å from its centre. Empty site: Si (3.6 Å from the guest).", "guest's nearest atoms' distances, Å": {"Rh": [2.39, 2.42, 2.42, 2.46, 2.46, 2.48], "Si": [2.65, 2.68, 3.04, 3.09]}, "guest's Bader charge, e": 0.83, "guest's Bader volume, Å³": 10.6, "guest's moment, μB": 0.0, "relaxation volume, Å³": -4.1, "atoms around the guest (x y z from it, Å)": "Rh -1.07 1.52 1.50; Rh -1.05 -1.53 1.55; Rh 1.75 -0.09 -1.67; Rh -1.01 -0.03 -2.24; Rh 1.72 -1.49 0.95; Rh 1.76 1.52 0.86; Si -2.06 1.52 -0.70; Si -2.05 -1.57 -0.72; Si 0.00 3.04 0.00; Si -0.01 -3.09 0.01"}, "the highest saddle, in r²SCAN": {"on a hop in which": "an atom of Si moves 2.47 Å", "that atom's nearest atoms' distances, Å": {"Rh": [2.22, 2.24, 2.67], "Si": [2.44, 2.66]}, "guest's nearest atoms' distances, Å": {"Rh": [2.42, 2.43, 2.44, 2.44, 2.46, 2.55], "Si": [2.62, 2.66, 3.12]}, "guest's Bader charge, e": 0.74, "guest's Bader volume, Å³": 11.2, "guest's moment, μB": 0.0, "relaxation volume, Å³": -2.7, "atoms around the guest (x y z from it, Å)": "Rh -1.80 -0.03 1.62; Rh 1.02 -1.57 -1.55; Rh 1.01 1.39 -1.73; Rh 0.95 0.01 2.25; Rh -1.75 1.40 -1.00; Rh -1.75 -1.60 -0.95; Si 2.02 -1.51 0.71; Si 1.08 2.42 0.24; Si -0.02 -3.12 0.00"}, "path": {"about": "Energies here are r²SCAN's with the quicker settings, over form A, which is the lowest with the final ones. These hops can be repeated without end, and each round advances the guest by 3.09 Å along [0 1 0] on average.", "forms": {"A": {"energy, eV": 0.0, "form": "The guest is on a site of Si, 0.03 Å from its centre. Empty site: Si (3.6 Å from the guest)."}, "B": {"energy, eV": 0.0, "form": "The guest is on a site of Si, 0.12 Å from its centre. Empty site: Si (2.6 Å from the guest)."}, "C": {"energy, eV": 0.68, "form": "The guest is on a site of Si, 0.16 Å from its centre. Empty or shared sites: Si (2.8 Å from the guest), Si (2.8 Å from the guest). An atom of Si (2.3 Å from the guest) lies off the sites, 2.3 Å from an atom of Rh."}, "D": {"energy, eV": 0.0, "form": "The guest is on a site of Si, 0.1 Å from its centre. Empty site: Si (3.0 Å from the guest)."}, "E": {"energy, eV": 0.68, "form": "The guest lies off the sites, 1.67 Å from the nearest. Empty sites: Si (1.7 Å from the guest), Si (1.7 Å from the guest)."}}, "hops": [{"from": "B", "to": "C", "in which": "an atom of Si moves 1.58 Å", "top, eV": 0.89}, {"from": "C", "to": "B", "in which": "an atom of Si moves 1.58 Å", "top, eV": 0.89}, {"from": "B", "to": "D", "in which": "an atom of Si moves 2.47 Å", "top, eV": 1.2}, {"from": "D", "to": "E", "in which": "the guest moves 1.58 Å", "top, eV": 0.89}, {"from": "E", "to": "D", "in which": "the guest moves 1.58 Å", "top, eV": 0.89}, {"from": "D", "to": "B", "in which": "an atom of Si moves 2.47 Å", "top, eV": 1.2}]}, "run_times": ["r²SCAN relaxation of the perfect supercell, in our DFT code (96 atoms): 36 s on 16 vCPUs (AMD EPYC).", "r²SCAN single points at the full cutoff, on the fine mesh with a search for lower electronic states, and on the coarse mesh, in our DFT code, 9 runs (95 to 96 atoms): 33 to 77 s each on one H100.", "single points in PBEsol, RPBE, optB86b-vdW, in our DFT code, 3 runs (95 to 96 atoms): 8 to 30 s each on one H100.", "relaxations of a reference crystal or molecule in each functional, in our DFT code, 6 runs (1 to 8 atoms): 6 to 69 s each on 8 vCPUs (AMD EPYC).", "a search for forms and paths with the learned potential PET-OMat-S 1.0, which only proposes structures (95 atoms): 509 s on 8 vCPUs (AMD EPYC).", "a stretch of the search for the lowest path, which is many r²SCAN relaxations and elastic bands, in our DFT code (95 atoms): 148 s on one H100.", "a search for single sites' forms with the learned potential PET-OMat-S 1.0, which only proposes structures (95 atoms): 235 s on 4 vCPUs (AMD EPYC).", "r²SCAN relaxations of one site, in our DFT code (95 atoms): 111 s on 8 vCPUs (AMD EPYC)."]}